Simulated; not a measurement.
{"fragment": "Ni(iPr-dad)2", "formula": "NiC16H32N4", "covered_by": "CH3*, 6 in the cell, or 3.9 a nm²", "abbreviations": {"iPr-dad": "1,4-diisopropyl-1,4-diazabutadiene, C8H16N2"}, "face": "NiSi(111)", "about": "Part of a network of reactions for the thermal atomic layer deposition of NiSi on itself. The slab was cut from the crystal at rev-vdW-DF2's lattice (a = 5.156, b = 3.364, c = 5.600 Å), and is 8.2 Å thick, with its lowest 57% of atoms held and Ni and Si outermost. In rev-vdW-DF2 it had the lowest surface energy, by only 1 to 3%, of 39 endings of 9 low-index faces that aren't polar, each in its smallest cell, at chemical potentials midway between those of the film's equilibria with its two neighbouring solids. In rev-vdW-DF2's tests of this slab with Cl, CO and an adatom, a finer k-mesh than the energies' moved an energy of adsorption by up to 0.01 eV (0.8%), a wider cell (where the site was the same) by 0.009 eV (0.7%), and more held layers by 0.03 eV (2.3%), where the percentages are of those energies' mean size.", "method": "Plane-wave PAW DFT in our DFT code. rev-vdW-DF2 made the structures and vibrations, from starts that learned potentials proposed, and r²SCAN+rVV10, optB88-vdW and RPBE are single points on those structures. optB88-vdW is close kin to rev-vdW-DF2, so their agreement shows little. RPBE has no dispersion, so it binds large fragments too weakly, to the slab and to each other. A star marks what is adsorbed. Energies are electronic, with no zero-point energy unless they say so. PET-MAD ran with D3 dispersion. The slab is Ni56Si64, with its lowest 68 atoms held, in a cell of 1.54 nm² by 30 Å, with a dipole correction. Its k-mesh is 2×2 shifted for structures and 3×3 shifted for energies, which are extrapolated from a Gaussian smearing of 0.2 eV. Each energy had a search for lower electronic states. rev-vdW-DF2's also tested for a magnet, and the other methods have spin only where it found one. In a bond or a structure the slab's atoms are marked (s) and the layer's (l), and z is from the slab's highest atom under the layer alone. Atoms count as bonded within 1.22 times the sum of their covalent radii plus 0.1 Å, and hollows of different stacking aren't told apart. Wavenumbers are with the slab held still, so by the reduced mass the stretch of a bond to one of its atoms is too low, by up to about half where that atom is much the lighter. The layer is held still too, so the stretch of a heavy atom's bond to one of its light atoms can be several times too low. The layer's copies are spectators, and whatever the equation names is added to them. Every structure has that same count, which stay whole on the slab but are arranged anew, and its energy is taken against the layer alone, as its own search arranged it, which needn't be the lowest way. What is added can squeeze the spectators into the rest of a small cell, which can cost more than on a wide face at this coverage. Only a metal atom that is added, bare or in a complex, may bond to spectators, and not if one of its ligands is their like. Any other bond to one counts as another species, and so as another step. Whether such a layer would form, or last at a process's temperature, isn't tested here.", "the_layer_alone_in_rev-vdW-DF2": {"copies_by_their_bonds": {"C to 1 Si": 6}}, "known_errors": ["Against 9 binding energies of H, O and small molecules on Ru, Rh and Ir, derived from measurements, the mean absolute error was 0.33 eV (29% of the mean size) in rev-vdW-DF2, 0.49 (43%) in r²SCAN+rVV10, 0.33 (29%) in optB88-vdW and 0.29 (25%) in RPBE. In rev-vdW-DF2, all of them were too strong. RPBE's error is mostly that of NH₃ and two alkanes, which it binds too weakly or not at all. In rev-vdW-DF2, 7 differences between them of over 0.2 eV (0.61 on average) were 25% off, and 100% had the right sign. So rev-vdW-DF2 missed our pass mark (0.2 eV and 25%, with differences under 50% off and 85% right in sign). Trends between faces are barely tested. No measured case had a halogen, a precursor or a large ligand, or was on Mo or a compound.", "In all 26 whole reactions that were checked against tabulated enthalpies (of metal halides, carbonyls and RuO₄), all four methods put the way from the gaseous precursor to the film too far uphill, by a mean 1.6 to 1.9 eV a molecule (47% to 57% of the mean size). Their spread doesn't show this error, and how it's shared among the steps is unknown.", "That check is of clean faces. Among spectators only two values were checked, water's binding among O on Ru and CO's barrier to burning among O on Rh (with 0.44 of a layer, against the measured 0.5), and the mean absolute error was 0.18 eV (20% of the mean size) in rev-vdW-DF2, 0.33 (37%) in r²SCAN+rVV10, 0.18 (21%) in optB88-vdW and 0.27 (30%) in RPBE. These are too few for a pass.", "A lower arrangement may exist. A fragment that is no step's reactant has seldom had such a start.", "Of 161 random states and tops on covered faces, a search twice as long from another seed found one lower by over 0.1 eV for 29 (18%), by 1.12 eV at most, and only a higher one for 25. It found one for 1 of the 2 that had none.", "In 14 random cases with no spin in the narrower cells, VASP's r²SCAN+rVV10 gave the saddles' heights over their two ends within 0.008 eV of this program's on average (1.0% of their mean size), and 0.04 eV at worst."], "search": "The learned potential PET-MAD relaxed 56 starts, and then 48 changes to the lowest. The starts brought the free molecule down onto the layer or into a hole in it, or took its poses from the clean face, so a lower form may lie behind a barrier. Some were set aside, as a spectator broke up (2 starts). Another learned potential relaxed the lowest again. DFT relaxed 4 of the proposed structures.", "reaction": "Ni(iPr-dad)2(g) → Ni(iPr-dad)2*", "its_energy_eV": {"covered": {"rev-vdW-DF2": -0.9, "r²SCAN+rVV10": -0.94, "optB88-vdW": -1.23, "RPBE": 0.54, "range": "1.77 eV, 196% of their mean size (0.33 eV without RPBE)", "signs": "differ, but only by RPBE's"}, "clean": {"rev-vdW-DF2": -2.2, "r²SCAN+rVV10": -2.5, "optB88-vdW": -2.4, "RPBE": 0.35}}, "in_rev-vdW-DF2": {"bonded": "it lies clear of the slab", "bonded_on_the_clean_face": "Ni to 1 Si; N to 1 Si (×2); C to 1 Si", "bonds_to_the_slab_Å": "none, and the nearest contact is 3.08 Å", "own_bonds_Å": {"C2–C6": 1.53, "C6–C8": 1.53, "Ni1–N12": 1.88, "C6–N12": 1.47, "N12–C13": 1.33, "C13–C15": 1.4, "Ni1–N17": 1.88, "C15–N17": 1.33, "N17–C18": 1.47, "C18–C20": 1.53, "C18–C24": 1.53, "C28–C32": 1.53, "C32–C34": 1.53, "Ni1–N38": 1.88, "C32–N38": 1.47, "N38–C39": 1.33, "C39–C41": 1.41, "Ni1–N43": 1.89, "C41–N43": 1.33, "N43–C44": 1.47, "C44–C46": 1.53, "C44–C50": 1.52}, "bader_charge_e": 0.14, "bader_charges_e": {"Ni1": 0.88, "C2": 0.02, "C6": 0.35, "C8": 0.02, "N12": -1.05, "C13": 0.47, "C15": 0.47, "N17": -1.06, "C18": 0.36, "C20": 0.02, "C24": 0.03, "C28": 0.02, "C32": 0.36, "C34": 0.01, "N38": -1.06, "C39": 0.47, "C41": 0.47, "N43": -1.06, "C44": 0.35, "C46": 0.02, "C50": 0.02}, "work_function_eV": {"the_layer_alone": 4.24, "with_it": 3.61}, "wavenumbers_cm-1": "29 32 37 40 44 53 56 58 65 74 80 88 97 101 112 119 141 150 170 188 218 224 228 230 235 237 247 248 250 255 268 274 283 301 308 347 389 397 398 413 441 444 456 467 492 516 537 555 586 604 620 688 691 741 750 820 829 831 832 846 863 898 901 901 902 922 922 924 927 938 950 1006 1019 1062 1068 1090 1099 1103 1104 1106 1120 1132 1134 1151 1152 1154 1160 1220 1226 1260 1275 1298 1308 1312 1313 1328 1329 1340 1341 1342 1343 1359 1360 1362 1364 1369 1384 1424 1425 1429 1430 1431 1431 1433 1434 1440 1441 1441 1445 1448 1450 1451 1452 1457 1467 1477 1483 2857 2929 2936 2938 2938 2939 2942 2945 2945 2946 2964 2979 2997 3000 3006 3006 3009 3010 3010 3011 3013 3013 3014 3015 3016 3017 3018 3023 3039 3058 3064 3077", "to_the_nearest_spectators_Å": ["H37–H(l) 2.14", "H45–H(l) 2.23", "H53–H(l) 2.29"], "structure_Å": "Ni1 0.00 0.00 5.30; C2 0.62 4.02 5.35; H3 0.74 4.81 4.60; H4 1.13 4.35 6.27; H5 -0.45 3.91 5.57; C6 1.21 2.71 4.83; H7 0.71 2.46 3.88; C8 2.71 2.83 4.53; H9 3.27 3.12 5.43; H10 2.88 3.60 3.76; H11 3.11 1.88 4.16; N12 0.95 1.57 5.72; C13 1.38 1.61 6.98; H14 1.94 2.46 7.39; C15 1.06 0.48 7.75; H16 1.34 0.37 8.80; N17 0.36 -0.44 7.08; C18 -0.16 -1.62 7.79; H19 -0.58 -2.27 7.01; C20 0.92 -2.40 8.55; H21 1.76 -2.66 7.88; H22 0.50 -3.33 8.95; H23 1.32 -1.82 9.39; C24 -1.31 -1.21 8.71; H25 -1.79 -2.09 9.16; H26 -0.95 -0.56 9.53; H27 -2.08 -0.65 8.14; C28 -3.87 1.07 4.80; H29 -4.32 0.62 3.90; H30 -3.89 0.32 5.60; H31 -4.50 1.92 5.10; C32 -2.44 1.54 4.53; H33 -2.06 2.03 5.44; C34 -2.38 2.55 3.38; H35 -1.35 2.86 3.16; H36 -2.81 2.13 2.46; H37 -2.96 3.45 3.65; N38 -1.53 0.40 4.29; C39 -1.79 -0.45 3.31; H40 -2.65 -0.35 2.64; C41 -0.87 -1.51 3.21; H42 -0.92 -2.29 2.44; N43 0.13 -1.46 4.10; C44 1.15 -2.52 4.02; H45 1.28 -2.75 2.94; C46 0.67 -3.80 4.72; H47 1.40 -4.61 4.58; H48 -0.30 -4.13 4.32; H49 0.55 -3.62 5.80; C50 2.48 -2.03 4.58; H51 2.37 -1.75 5.63; H52 3.24 -2.83 4.50; H53 2.84 -1.15 4.03; H(l) -3.40 5.03 2.29; H(l) 2.06 -4.69 2.15; H(l) 1.67 0.06 2.47"}, "notes": ["Ni(iPr-dad)2* is bound differently on the clean face (Ni to 1 Si; N to 1 Si (×2); C to 1 Si), so the two faces' values are of unlike states."], "run_times": ["a search for a fragment's layers with the learned potential PET-MAD (200 atoms): 7,613 s on 16 vCPUs (AMD EPYC).", "anneals by molecular dynamics, and relaxations with a learned potential, and not DFT (144 atoms): 77 s on one shared H100.", "relaxations with a learned potential, and not DFT, 2 runs (144 to 197 atoms): 1 to 2 s each on one shared H100.", "rev-vdW-DF2 relaxation of a slab in our DFT code, 8 runs (144 to 197 atoms): 240 to 890 s each on 16 vCPUs (AMD EPYC, Intel Xeon).", "rev-vdW-DF2 single point on a slab in our DFT code, with a search for lower electronic states, 3 runs (144 atoms): 154 to 675 s each on 16 vCPUs (AMD EPYC, Intel Xeon).", "a search for a fragment's poses with the learned potential PET-MAD (173 atoms): 2,710 s on 16 vCPUs (Intel Xeon).", "a search for a fragment's poses among spectators with the learned potential PET-MAD (197 atoms): 2,173 s on 16 vCPUs (Intel Xeon).", "r²SCAN+rVV10 single point on a slab in our DFT code, with a search for lower electronic states, 2 runs (144 to 197 atoms): 366 to 481 s each on 16 vCPUs (AMD EPYC, Intel Xeon).", "optB88-vdW single point on a slab in our DFT code, with a search for lower electronic states, 2 runs (144 to 197 atoms): 101 to 400 s each on 16 vCPUs (AMD EPYC, Intel Xeon).", "RPBE single point on a slab in our DFT code, with a search for lower electronic states, 2 runs (144 to 197 atoms): 85 to 178 s each on 16 vCPUs (AMD EPYC, Intel Xeon).", "a run of our DFT code that needed more memory (197 atoms): 993 s on 16 vCPUs (AMD EPYC).", "rev-vdW-DF2 single point on a slab in our DFT code, with a search for lower electronic states (197 atoms): 429 s on 32 vCPUs (AMD EPYC).", "rev-vdW-DF2 force constants of an adsorbate by finite differences in our DFT code, 9 runs (197 atoms): 1,177 to 4,688 s each on 16 vCPUs (AMD EPYC, Intel Xeon)."]}